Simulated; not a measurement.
{"formula": "Cs2EuSnCl6", "space_group": "Fm-3m", "property": "Bader charges", "method": {"name": "r²SCAN+rVV10, with Bader's analysis of the density", "program": "our DFT code", "known_error": "In our tests on over 100 crystals, our DFT code's and VASP's mean charges of an element differed by 0.01 e in the median, and by about 0.3 e at most, in perchlorates, where our DFT code's match a calculation with all the electrons."}, "notes": ["A Bader charge is not an oxidation state: in a salt it's usually smaller, and in an alloy it also counts how the atoms share the space.", "Our own script averages the atoms' charges, and gives any maximum of the density on a bond between two like atoms of a non-metal or metalloid to those atoms.", "The values leave out spin–orbit coupling.", "The remaining notes are on the crystal's structure and ground state.", "r²SCAN can make the volume of a compound of divalent Eu 5% too small.", "r²SCAN puts europium's filled 4f states too high, so the real gap may be much wider than r²SCAN's.", "With spin–orbit coupling a gap in r²SCAN+rVV10 is usually too narrow, so it needn't be nearer the real one than the gap without.", "r²SCAN+rVV10 can choose the wrong magnetic order, or give one to a crystal that really has none."], "values": {"mean_charges_e": {"Cs": 0.9, "Eu": 1.57, "Sn": 1.35, "Cl": -0.79}, "mean_basin_volumes_Å3": {"Cs": 42.7, "Eu": 19.3, "Sn": 21.0, "Cl": 36.1}}, "structure": {"cell": {"a": 11.136}, "sites": [["Cs", "8c", 0.25, 0.25, 0.25], ["Eu", "4a", 0, 0, 0], ["Sn", "4b", 0.5, 0.5, 0.5], ["Cl", "24e", 0.2501, 0, 0]], "relaxed_in": "r²SCAN+rVV10", "starting_structure": "a calculated one from the Alexandria database"}, "ground_state": {"method": "r²SCAN+rVV10", "program": "our DFT code", "energy_above_hull_meV_per_atom": 48, "magnetic_order": "ferromagnetic"}, "notes_on_the_results": {"notes": ["The remaining notes are on the crystal's structure and ground state.", "The spins lie 7.9 Å or more apart and hardly couple, so they would be paramagnetic at all but the lowest temperatures."]}, "run_times": {"this_property": ["Our DFT code, r²SCAN+rVV10 single point with Bader charges (10 atoms, 128 k-points, spin-polarised): 71 s on 4 vCPUs (Intel Xeon)."]}}